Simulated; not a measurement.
{"formula": "La3FeAl3Ge2", "space_group": "P-62m", "property": "magnetocrystalline anisotropy and orbital moments", "method": {"name": "r²SCAN with spin–orbit coupling, in the projected form, by second variation, summed by tetrahedra", "program": "dft", "known_error": "On 20 ferromagnetic metals in our tests, given their measured structures and orders, it had the measured easy direction for 16 and the anisotropy constant within a factor of two for 10, but another order can reverse its sign. r²SCAN has no unique form for spins that can tilt. On 60 random magnets with small cells, in the DFT code but with smearing, older PAW data and coarser k-meshes, the spin–orbit part in its multicollinear form, which we trust less, differed from the projected form's by a median of 21%, and had the other sign for 6. In the projected form, second variation came within 10% of self-consistent runs for 56 of the 58 of those that had both."}, "notes": ["The anisotropy is for 0 K, and includes the dipolar energy. We haven't tested the orbital moments against measurements.", "The remaining notes are on the crystal's structure and ground state.", "r²SCAN puts the magnetic metals Cr, Fe and Co too low in energy beside many of their compounds, so one that has been made can seem unstable, most of all where that element is among its competing phases.", "r²SCAN can give a metal moments that are too large, or that the real one lacks, and can choose the wrong order."], "structure": {"cell": {"a": 7.311, "c": 4.377}, "sites": [["La", "3f", 0.4056, 0, 0], ["Fe", "1a", 0, 0, 0], ["Al", "3g", 0.7821, 0, 0.5], ["Ge", "2d", "1/3", "2/3", 0.5]], "relaxed_in": "r²SCAN", "starting_structure": "a calculated one from the Alexandria database"}, "values": {"anisotropy_constant_MJ_per_m3": -0.65, "anisotropy_energy_meV_per_magnetic_atom": -0.82, "easy_plane_at_right_angles_to": "c", "direction_is_clear_of_the_k_point_error": true, "orbital_moments_μB": {"spins along c": {"La": -0.008, "Fe": 0.069}, "spins along a": {"La": 0.0, "Fe": 0.051}}}, "ground_state": {"method": "r²SCAN", "program": "dft", "energy_above_hull_meV_per_atom": 66, "magnetic_order": "antiferromagnetic"}, "notes_on_the_results": {"notes": ["In the calculated order, spins are opposed in all of the Fe–Fe pairs at 4.38 Å. The real crystal's pattern can be another.", "Spin–orbit coupling is added to the collinear state by second variation. In r²SCAN the spin moments within atomic spheres are La ±0.04, Fe ±2.54 μB.", "The spins lie in the plane at right angles to c. Along c they cost 0.82 meV per magnetic atom more, so K = −0.65 MJ/m³, to within about 0.03 from the k-points and how they are summed.", "In meV per magnetic atom, the energy along a less that along c is made of −0.77 from spin–orbit coupling in second variation with smearing, −0.03 from removing the smearing and −0.01 from the dipolar fields between the atoms (without a sample's shape). Half the change in each element's spin–orbit energy is La −0.60, Fe −0.15, Al +0.00, Ge −0.02. That splits what two elements cause together equally between them, and would add up to the first part if second order were exact.", "Orbital moments are means over a site's atoms, projected on orthogonalised (Löwdin) atomic orbitals, in second variation, and positive where parallel to the atom's spin.", "The dipolar part is summed over the spin density of the run without spin–orbit coupling. It leaves out each atom's field on itself, taking an atom to be all the points that lie nearest to it.", "In its projected form, r²SCAN sees the spin density only along the direction that is being tested, so a tilt of the spins away from that direction has no exchange field.", "By the DFT code's own check, the state without spin–orbit coupling may be unstable. No lower one was sought, and it could have another anisotropy.", "The finest k-mesh has 1,000 points. The directions' energies are summed on it by tetrahedra, which have no smearing but converge more slowly with the k-mesh. The density, the spin and orbital moments and the elements' shares have a Gaussian smearing of 0.1 eV. The PAW data and the cutoff, of 561 eV, are the defaults of the DFT code."]}, "run_times": {"this_property": ["r²SCAN single point (18 atoms, 5×5×5 k-mesh, spin-polarised): 37 s on 4 vCPUs (Intel Xeon).", "NumPy and SciPy, dipolar sum over the spin density: 10 s on 4 vCPUs (Intel Xeon).", "r²SCAN single point with force-theorem magnetic anisotropy, continued from the converged state (18 atoms, 5×5×5 k-mesh, 10×10×10 k-mesh for the non-self-consistent bands, spin-polarised): 9.5 min on 4 vCPUs (Intel Xeon).", "Together these used 41 vCPU-minutes."]}}